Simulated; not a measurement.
{"formula": "Ba6SbB3S12", "space_group": "P2_1/c", "property": "relaxed structure and ground state", "method": {"name": "r²SCAN", "program": "dft", "spin_orbit_shift_from": {"band gap": "r²SCAN+SOC", "formation energy": "r²SCAN+SOC"}, "in_general": "The crystal is relaxed with density functional theory in a plane-wave PAW code, using r²SCAN, a meta-GGA functional, with spin. DFT starts from a learned potential's guess (PET-MAD or PET-OMat) where that lies near the starting structure, and from the starting structure too where the guess goes far. A few collinear magnetic orders are tried wherever a moment survives, and the relaxation keeps the starting symmetry unless such an order lowers it. All this is at 0 K, for perfectly ordered crystals, without zero-point energy, spin–orbit coupling, a Hubbard U or long-range dispersion forces."}, "structure": {"cell": {"a": 12.987, "b": 21.23, "c": 8.5, "beta": 101.9}, "sites": [["Ba", "4e", 0.0125, 0.1579, 0.3695], ["Ba", "4e", 0.1096, 0.6317, 0.6608], ["Ba", "4e", 0.2638, 0.0822, 0.0574], ["Ba", "4e", 0.2682, 0.012, 0.5514], ["Ba", "4e", 0.3672, 0.6379, 0.4054], ["Ba", "4e", 0.487, 0.6663, 0.9697], ["Sb", "4e", 0.2596, 0.246, 0.2352], ["B", "4e", 0.0563, 0.006, 0.7682], ["B", "4e", 0.2382, 0.7208, 0.0273], ["B", "4e", 0.4717, 0.5309, 0.7339], ["S", "4e", 0.0785, 0.0183, 0.2403], ["S", "4e", 0.0917, 0.0846, 0.7094], ["S", "4e", 0.1095, 0.2045, 0.0379], ["S", "4e", 0.1382, 0.7358, 0.3927], ["S", "4e", 0.1637, 0.548, 0.3462], ["S", "4e", 0.2282, 0.6355, 0.0318], ["S", "4e", 0.2631, 0.1521, 0.4127], ["S", "4e", 0.3374, 0.5558, 0.7311], ["S", "4e", 0.3493, 0.7413, 0.6581], ["S", "4e", 0.4069, 0.2062, 0.1248], ["S", "4e", 0.4347, 0.412, 0.3138], ["S", "4e", 0.4921, 0.5495, 0.2066]], "relaxed_in": "r²SCAN", "starting_structure": "a measured one from the Crystallography Open Database", "before_relaxation": {"space_group": "P2_1/c", "cell": {"a": 12.925, "b": 21.139, "c": 8.419, "beta": 101.74}, "sites": [["Ba", "4e", 0.0126, 0.159, 0.3737], ["Ba", "4e", 0.1091, 0.6313, 0.6559], ["Ba", "4e", 0.2638, 0.0829, 0.0563], ["Ba", "4e", 0.2687, 0.0124, 0.5466], ["Ba", "4e", 0.3694, 0.6373, 0.403], ["Ba", "4e", 0.4865, 0.667, 0.9672], ["Sb", "4e", 0.2602, 0.2471, 0.2368], ["B", "4e", 0.0562, 0.0051, 0.7679], ["B", "4e", 0.2359, 0.7206, 0.0245], ["B", "4e", 0.4715, 0.5309, 0.734], ["S", "4e", 0.0785, 0.0196, 0.2357], ["S", "4e", 0.0914, 0.0843, 0.7092], ["S", "4e", 0.1116, 0.2049, 0.0375], ["S", "4e", 0.1332, 0.7378, 0.3924], ["S", "4e", 0.1647, 0.5492, 0.3426], ["S", "4e", 0.2311, 0.6351, 0.0287], ["S", "4e", 0.2633, 0.1532, 0.4149], ["S", "4e", 0.3364, 0.5559, 0.7263], ["S", "4e", 0.3461, 0.7396, 0.6566], ["S", "4e", 0.4083, 0.2063, 0.1268], ["S", "4e", 0.4335, 0.4127, 0.3144], ["S", "4e", 0.4939, 0.5497, 0.2012]]}}, "values": {"volume_Å3_per_atom": 26.06, "density_g_per_cm3": 3.95, "formation_energy_eV_per_atom": -1.644, "cohesive_energy_eV_per_atom": 4.77, "band_gap_eV": 2.87, "least_direct_gap_eV": 2.87, "formation_energy_with_spin_orbit_eV_per_atom": -1.643, "band_gap_with_spin_orbit_eV": 2.86, "magnetic_order": "none"}, "measured": ["The calculation began from the structure of COD 4342932 (Li et al., Inorganic Chemistry, 2015, doi:10.1021/acs.inorgchem.5b00189)."], "notes_on_the_results": {"notes": ["Relaxed Ba₆SbB₃S₁₂: space group P2_1/c, 88 atoms in the primitive cell, 26.06 Å³ per atom, 3.95 g/cm³", "Neighbours: Ba1 has 9 S at 3.12 to 3.83 Å. Ba2 has 9 S (8 at 3.20 to 3.41 and 1 at 3.89 Å) [1 more S at 4.47 Å]. Ba3 and Ba6 have 9 S at 3.19 to 3.57 Å. Ba4 has 8 S at 3.17 to 3.36 Å. Ba5 has 9 S at 3.11 to 3.61 Å. Sb has 3 S (1 at 2.45, 1 at 2.46 and 1 at 2.49 Å) [SbS₃ trigonal pyramid]. B1, B2 and B3 have 3 S at 1.80 to 1.83 Å. S1, S2, S11 and S12 have 1 B at 1.81 to 1.83 Å and 4 Ba at 3.18 to 3.45 Å. S3, S7 and S10 have 1 Sb at 2.45 to 2.49 Å and 4 Ba at 3.20 to 3.54 Å. S4, S5, S6 and S8 have 1 B at 1.80 to 1.82 Å and 5 Ba at 3.12 to 3.83 Å. S9 has 1 B at 1.82 Å and 5 Ba (1 at 3.11, 3 at 3.29 and 1 at 3.89 Å). The shortest Ba–B distance is 3.49 Å and Ba–Sb 3.80 Å.", "Formation energy: −1.644 eV per atom, from bcc Ba (space group Im-3m), rhombohedral Sb (space group R-3m), α-rhombohedral B (space group R-3m) and orthorhombic S₈ (space group Fddd).", "Magnetism: no moments survive from a start with parallel spins.", "Band gap (r²SCAN): 2.87 eV, direct, at a point near k = (0.17, 0, −0.12). The valence bands are as high at a point near k = (0.21, 0, −0.3), to within 0.01 eV. Here k is in the reciprocal axes of the conventional cell.", "Band gap in r²SCAN, with spin–orbit coupling: 2.86 eV, against 2.87 eV without it. With it the gap is direct, or nearly so.", "In r²SCAN the coupling raises the formation energy by 0.001 eV per atom, to −1.643."]}, "run_times": {"this_calculation": ["The learned potential PET-MAD, first guess at the structure, which DFT may not use (88 atoms): 20 s on 4 vCPUs (AMD EPYC).", "r²SCAN single point, 3 runs (88 atoms): from 18 s (4 k-points) to 58 s (24 k-points) on 16 vCPUs (AMD EPYC), summing to 2.0 min.", "r²SCAN relaxation (88 atoms, 6 k-points, 5 steps): 31 s on 16 vCPUs (AMD EPYC).", "r²SCAN single point with band energies, 3 runs (88 atoms, 6 k-points): from 50 s (bands at 11 k-points) to 2.0 min (bands at 49 k-points) on 16 vCPUs (AMD EPYC), summing to 4.8 min.", "r²SCAN+SOC single point with band energies (88 atoms, 4 k-points, bands at 16 k-points): 3.7 min on 16 vCPUs (AMD EPYC).", "Together these used 3.0 vCPU-hours."]}}